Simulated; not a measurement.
{"formula": "YNi5P3", "space_group": "Cmcm", "property": "Bader charges", "method": {"name": "r²SCAN, with Bader's analysis of the density", "program": "our DFT code", "known_error": "In our tests on over 100 crystals, our DFT code's and VASP's mean charges of an element differed by 0.01 e in the median, and by about 0.3 e at most, in perchlorates, where our DFT code's match a calculation with all the electrons."}, "notes": ["Sites are numbered by element in the order of the structure's list, and are given only where an element's atoms differ by 0.05 e or more.", "A Bader charge is not an oxidation state: in a salt it's usually smaller, and in an alloy it also counts how the atoms share the space.", "Our own script averages the atoms' charges, and gives any maximum of the density on a bond between two like atoms of a non-metal or metalloid to those atoms.", "Electrons between the atoms, as in an electride, count as an atom's unless the density has a maximum there."], "values": {"mean_charges_e": {"Y": 1.78, "Ni": 0.04, "P": -0.66}, "charges_of_unlike_sites_e": {"Ni1": 0.1, "Ni2": 0.03, "Ni3": 0.02}, "mean_basin_volumes_Å3": {"Y": 15.0, "Ni": 11.0, "P": 15.3}}, "structure": {"cell": {"a": 3.544, "b": 11.535, "c": 11.329}, "sites": [["Y", "4c", 0, 0.16, 0.25], ["Ni", "4a", 0, 0, 0], ["Ni", "8f", 0, 0.2005, 0.5727], ["Ni", "8f", 0, 0.4508, 0.1453], ["P", "4c", 0, 0.8821, 0.25], ["P", "8f", 0, 0.3819, 0.542]], "relaxed_in": "r²SCAN", "starting_structure": "a calculated one from the Alexandria database"}, "ground_state": {"method": "r²SCAN", "program": "our DFT code", "energy_above_hull_meV_per_atom": 23, "magnetic_order": "none"}, "run_times": {"this_property": ["Our DFT code, r²SCAN single point with Bader charges (18 atoms, 450 k-points): 32 s on 16 vCPUs (AMD EPYC)."]}}